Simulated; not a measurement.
{"series": "Ions by the loss of X from Ge(NMe2)X, in the gas", "what_changes": "the ligand X", "about": "These values are gathered from the members' own records, and the series may have further members that aren't given here. A pair of members is compared in the methods that have both. The methods disagree on it if two put it in opposite orders, each by more than any stated margin, and it's otherwise too close to tell if one is within that margin. Signs are counted likewise. A percentage is null where the mean size is within the margin. Agreement between methods doesn't show that they're right.", "quantities": [{"quantity": "the threshold at 0 K of dissociative attachment, with the electron on what is lost, in eV", "methods_and_checks": ["A threshold is the least energy that an electron has to bring for the parts at rest, with no barrier or resonance calculated, and a negative one means that the step gives out energy. Single points in PySCF, in a triple-zeta basis with diffuse functions (quadruple zeta for CCSD(T)), on ωB97X-D3(BJ) structures, with a shared spin–orbit shift and, unless the value is vertical, zero-point energy. A member may never have been made. Each ion has the lowest form that any start reached. Other isomers weren't searched for, and may lie lower. Thresholds of attachment aren't checked against measurements."], "members": [{"member": "e⁻ + GeH(NMe2) → Ge(NMe2) + H⁻ (X = H)", "ωB97M-V": 2.18, "PBE0-D3(BJ)": 2.25, "r²SCAN-D4": 2.19, "B2GP-PLYP-D3(BJ)": 2.36, "CCSD(T)": 2.25}, {"member": "e⁻ + GeMe(NMe2) → Ge(NMe2) + CH3⁻ (X = Me)", "ωB97M-V": 2.67, "PBE0-D3(BJ)": 2.72, "r²SCAN-D4": 2.63, "B2GP-PLYP-D3(BJ)": 2.7, "CCSD(T)": 2.67}, {"member": "e⁻ + GeCl(NMe2) → Ge(NMe2) + Cl⁻ (X = Cl)", "ωB97M-V": 0.63, "PBE0-D3(BJ)": 0.66, "r²SCAN-D4": 0.64, "B2GP-PLYP-D3(BJ)": 0.66, "CCSD(T)": 0.64}, {"member": "e⁻ + Ge(NMe2)2 → Ge(NMe2) + NMe2⁻ (X = NMe2, dimethylamido)", "ωB97M-V": 2.41, "PBE0-D3(BJ)": 2.37, "r²SCAN-D4": 2.28, "B2GP-PLYP-D3(BJ)": 2.47, "CCSD(T)": 2.46}], "agreement": {"margin": 0.05, "all methods": {"on_each_member's_sign": {"agree": 4, "disagree": 0}, "on_each_pair's_order": {"agree": 6, "disagree": 0}}, "PBE0-D3(BJ) against ωB97M-V": {"on_each_member's_sign": {"agree": 4, "disagree": 0}, "on_each_pair's_order": {"agree": 6, "disagree": 0}, "mean_difference": 0.0275, "mean_absolute_difference_as_percent_of_the_mean_size": 2.4, "mean_absolute_difference_in_changes_between_members_as_percent_of_their_mean_size": 5.5}, "r²SCAN-D4 against ωB97M-V": {"on_each_member's_sign": {"agree": 4, "disagree": 0}, "on_each_pair's_order": {"agree": 6, "disagree": 0}, "mean_difference": -0.0375, "mean_absolute_difference_as_percent_of_the_mean_size": 2.4, "mean_absolute_difference_in_changes_between_members_as_percent_of_their_mean_size": 7.4}, "B2GP-PLYP-D3(BJ) against ωB97M-V": {"on_each_member's_sign": {"agree": 4, "disagree": 0}, "on_each_pair's_order": {"agree": 6, "disagree": 0}, "mean_difference": 0.075, "mean_absolute_difference_as_percent_of_the_mean_size": 3.8, "mean_absolute_difference_in_changes_between_members_as_percent_of_their_mean_size": 7.6}, "CCSD(T) against ωB97M-V": {"on_each_member's_sign": {"agree": 4, "disagree": 0}, "on_each_pair's_order": {"agree": 6, "disagree": 0}, "mean_difference": 0.0325, "mean_absolute_difference_as_percent_of_the_mean_size": 1.6, "mean_absolute_difference_in_changes_between_members_as_percent_of_their_mean_size": 3.9}}}, {"quantity": "the threshold at 0 K of dissociative ionisation, in eV", "methods_and_checks": ["A threshold is the least energy that an electron has to bring for the parts at rest, with no barrier or resonance calculated, and a negative one means that the step gives out energy. Single points in PySCF, in a triple-zeta basis with diffuse functions (quadruple zeta for CCSD(T)), on ωB97X-D3(BJ) structures, with a shared spin–orbit shift and, unless the value is vertical, zero-point energy. A member may never have been made. Each ion has the lowest form that any start reached. Other isomers weren't searched for, and may lie lower. The check that follows covers only the members that are marked as within it. On 16 measured thresholds of dissociative ionisation (of halomethanes, three hydrides and three carbonyls), ωB97M-V is off by a mean of 0.25 eV (2.1%), which passes the limit of 3% that was set beforehand, as do its trends."], "members": [{"member": "e⁻ + GeH(NMe2) → Ge(NMe2)⁺ + H + 2 e⁻ (X = H)", "ωB97M-V": 9.34, "PBE0-D3(BJ)": 9.33, "r²SCAN-D4": 9.44, "B2GP-PLYP-D3(BJ)": 9.26, "CCSD(T)": 9.41}, {"member": "e⁻ + GeMe(NMe2) → Ge(NMe2)⁺ + CH3 + 2 e⁻ (X = Me)", "ωB97M-V": 9.12, "PBE0-D3(BJ)": 9.15, "r²SCAN-D4": 9.07, "B2GP-PLYP-D3(BJ)": 9.04, "CCSD(T)": 9.16}, {"member": "e⁻ + GeCl(NMe2) → Ge(NMe2)⁺ + Cl + 2 e⁻ (X = Cl)", "ωB97M-V": 10.61, "PBE0-D3(BJ)": 10.69, "r²SCAN-D4": 10.78, "B2GP-PLYP-D3(BJ)": 10.57, "CCSD(T)": 10.6}, {"member": "e⁻ + Ge(NMe2)2 → Ge(NMe2)⁺ + NMe2 + 2 e⁻ (X = NMe2, dimethylamido)", "ωB97M-V": 9.27, "PBE0-D3(BJ)": 9.27, "r²SCAN-D4": 9.26, "B2GP-PLYP-D3(BJ)": 9.32, "CCSD(T)": 9.41}], "agreement": {"margin": 0.05, "all methods": {"on_each_member's_sign": {"agree": 4, "disagree": 0}, "on_each_pair's_order": {"agree": 5, "disagree": 1}}, "PBE0-D3(BJ) against ωB97M-V": {"on_each_member's_sign": {"agree": 4, "disagree": 0}, "on_each_pair's_order": {"agree": 6, "disagree": 0}, "mean_difference": 0.025, "mean_absolute_difference_as_percent_of_the_mean_size": 0.3, "mean_absolute_difference_in_changes_between_members_as_percent_of_their_mean_size": 6.6}, "r²SCAN-D4 against ωB97M-V": {"on_each_member's_sign": {"agree": 4, "disagree": 0}, "on_each_pair's_order": {"agree": 6, "disagree": 0}, "mean_difference": 0.0525, "mean_absolute_difference_as_percent_of_the_mean_size": 0.9, "mean_absolute_difference_in_changes_between_members_as_percent_of_their_mean_size": 17.0}, "B2GP-PLYP-D3(BJ) against ωB97M-V": {"on_each_member's_sign": {"agree": 4, "disagree": 0}, "on_each_pair's_order": {"agree": 5, "disagree": 1}, "mean_difference": -0.0375, "mean_absolute_difference_as_percent_of_the_mean_size": 0.7, "mean_absolute_difference_in_changes_between_members_as_percent_of_their_mean_size": 9.5}, "CCSD(T) against ωB97M-V": {"on_each_member's_sign": {"agree": 4, "disagree": 0}, "on_each_pair's_order": {"agree": 5, "disagree": 0, "too_close_to_tell": 1}, "mean_difference": 0.06, "mean_absolute_difference_as_percent_of_the_mean_size": 0.7, "mean_absolute_difference_in_changes_between_members_as_percent_of_their_mean_size": 10.6}}}, {"quantity": "the threshold at 0 K of dissociative attachment, with the electron on what remains, in eV", "methods_and_checks": ["A threshold is the least energy that an electron has to bring for the parts at rest, with no barrier or resonance calculated, and a negative one means that the step gives out energy. Single points in PySCF, in a triple-zeta basis with diffuse functions (quadruple zeta for CCSD(T)), on ωB97X-D3(BJ) structures, with a shared spin–orbit shift and, unless the value is vertical, zero-point energy. A member may never have been made. Each ion has the lowest form that any start reached. Other isomers weren't searched for, and may lie lower. Thresholds of attachment aren't checked against measurements."], "members": [{"member": "e⁻ + GeH(NMe2) → Ge(NMe2)⁻ + H (X = H)", "note": "The singlet of Ge(NMe2)⁻ lies too close to its triplet to be sure of its spin.", "ωB97M-V": 2.68, "PBE0-D3(BJ)": 2.45, "r²SCAN-D4": 2.42, "B2GP-PLYP-D3(BJ)": 2.62, "CCSD(T)": 2.65}, {"member": "e⁻ + GeMe(NMe2) → Ge(NMe2)⁻ + CH3 (X = Me)", "note": "The singlet of Ge(NMe2)⁻ lies too close to its triplet to be sure of its spin.", "ωB97M-V": 2.45, "PBE0-D3(BJ)": 2.26, "r²SCAN-D4": 2.05, "B2GP-PLYP-D3(BJ)": 2.4, "CCSD(T)": 2.4}, {"member": "e⁻ + GeCl(NMe2) → Ge(NMe2)⁻ + Cl (X = Cl)", "note": "The singlet of Ge(NMe2)⁻ lies too close to its triplet to be sure of its spin.", "ωB97M-V": 3.95, "PBE0-D3(BJ)": 3.8, "r²SCAN-D4": 3.77, "B2GP-PLYP-D3(BJ)": 3.92, "CCSD(T)": 3.84}, {"member": "e⁻ + Ge(NMe2)2 → Ge(NMe2)⁻ + NMe2 (X = NMe2, dimethylamido)", "note": "The singlet of Ge(NMe2)⁻ lies too close to its triplet to be sure of its spin.", "ωB97M-V": 2.61, "PBE0-D3(BJ)": 2.38, "r²SCAN-D4": 2.24, "B2GP-PLYP-D3(BJ)": 2.68, "CCSD(T)": 2.65}], "agreement": {"margin": 0.05, "all methods": {"on_each_member's_sign": {"agree": 4, "disagree": 0}, "on_each_pair's_order": {"agree": 5, "disagree": 1}}, "PBE0-D3(BJ) against ωB97M-V": {"on_each_member's_sign": {"agree": 4, "disagree": 0}, "on_each_pair's_order": {"agree": 6, "disagree": 0}, "mean_difference": -0.2, "mean_absolute_difference_as_percent_of_the_mean_size": 6.8, "mean_absolute_difference_in_changes_between_members_as_percent_of_their_mean_size": 6.1}, "r²SCAN-D4 against ωB97M-V": {"on_each_member's_sign": {"agree": 4, "disagree": 0}, "on_each_pair's_order": {"agree": 6, "disagree": 0}, "mean_difference": -0.303, "mean_absolute_difference_as_percent_of_the_mean_size": 10.4, "mean_absolute_difference_in_changes_between_members_as_percent_of_their_mean_size": 16.8}, "B2GP-PLYP-D3(BJ) against ωB97M-V": {"on_each_member's_sign": {"agree": 4, "disagree": 0}, "on_each_pair's_order": {"agree": 5, "disagree": 1}, "mean_difference": -0.0175, "mean_absolute_difference_as_percent_of_the_mean_size": 1.8, "mean_absolute_difference_in_changes_between_members_as_percent_of_their_mean_size": 9.0}, "CCSD(T) against ωB97M-V": {"on_each_member's_sign": {"agree": 4, "disagree": 0}, "on_each_pair's_order": {"agree": 5, "disagree": 0, "too_close_to_tell": 1}, "mean_difference": -0.0375, "mean_absolute_difference_as_percent_of_the_mean_size": 2.0, "mean_absolute_difference_in_changes_between_members_as_percent_of_their_mean_size": 10.3}}}]}